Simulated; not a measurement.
{"formula": "CoTeO3", "space_group": "Pnma", "property": "lattice thermal conductivity", "of": {"temperature_K": 600}, "method": {"name": "the phonons' Boltzmann equation with three-phonon, four-phonon and isotope scattering but none by spins, and wave-like tunnelling between branches, on forces from r²SCAN+U", "program": "The DFT code, phono3py 4.13 and FourPhonon 1.3, with our own scripts for the force constants", "known_error": "In our test of r²SCAN near 300 K on 7 crystals with such strongly damped phonons, it was typically a factor of 1.4 from the measured value, and mostly too low. None of those was a metal or a magnet, or held hydrogen."}, "notes": ["The crystal is taken as perfectly ordered, and any mixing of its elements on one kind of site, as in a solid solution, would usually lower the conductivity, and greatly if their masses differ widely.", "The conductivity is a mean over directions, for the perfect lattice as it is at 0 K, whether or not that survives to this temperature.", "The force constants were fitted to the forces in 70 randomly displaced supercells, with Born charges found by perturbation theory with PBEsol+U, on the crystal as relaxed in that, with a U of 3.32 eV on Co.", "The forces are those of the antiferromagnetic state that was calculated, at 0 K. Heat that the spins carry is left out, and so is their scattering of phonons. That scattering would lower the lattice's part, above all where the spins are disordered. In our test at 300 K, MnF₂, MnO and MnTe, and NiO and Fe₂O₃ with a U, came out at 0.7 to 1.4 times their measured conductivities, but Cr₂O₃ at 3.4 times.", "The strongest bonds set the cubic forces' share, which says little of a loosely held atom.", "The carriers' medians are weighted by the heat that each mode carries, and that of the free path needn't be the product of the other two. These medians follow whichever modes still carry the heat, so more scattering can raise them.", "Branches are counted from the lowest at each wavevector.", "The phonons' mesh has 315 wavevectors, and a listed mode's share of the heat is that of all its equivalent wavevectors together. The modes nearest Γ also stand for the longer waves that the mesh misses, so their shares, and those of the lowest frequencies, depend on the mesh.", "Tunnelling between branches is in the conductivity, and is left out of the shares of the heat and of the medians.", "The grains' walls are taken to scatter every phonon. The values by axis within one grain have the bulk crystal's tunnelling.", "An element's sites are numbered in the order in which the structure lists them.", "The heat capacity and the diffusivity too are the vibrations' alone.", "Wavevectors q are in the reciprocal axes of the conventional cell.", "The values leave out spin–orbit coupling.", "The remaining notes are on the crystal's structure and ground state.", "In our tests on oxides, the gap in r²SCAN with a U missed measured ones by 0.5 eV on average, and was about as often too wide as too narrow.", "r²SCAN+U can choose the wrong magnetic order, or give one to a crystal that really has none."], "caution": "Some of these results are doubtful; see the notes after them.", "values": {"conductivity_W_per_m_K": 1.9, "conductivity_by_axis_W_per_m_K": {"a": 1.8, "b": 2.3, "c": 1.6}, "isotopically_pure_conductivity_W_per_m_K": 1.9, "conductivity_in_100_nm_grains_W_per_m_K": 1.7, "conductivity_by_axis_within_one_100_nm_grain_W_per_m_K": {"a": 1.6, "b": 2.1, "c": 1.5}, "frequency_below_which_heat_is_carried_in_100_nm_grains_cm-1": {"50%": 66, "90%": 304}, "percent_of_heat_by_the_lowest_three_branches_in_100_nm_grains": 62, "lattice_thermal_diffusivity_mm2_per_s": 0.6, "isochoric_heat_capacity_MJ_per_m3_K": 3.2, "heat_carriers": {"median_free_path_nm": 7.7, "median_speed_km_per_s": 2.6, "median_lifetime_ps": 2.5, "percent_of_heat_capacity_that_carries_half_the_heat": 0.87}, "frequency_below_which_heat_is_carried_cm-1": {"50%": 58, "90%": 270}, "percent_of_heat_by_frequency_cm-1": {"0 to 50": 39, "50 to 100": 31, "100 to 150": 11, "150 to 200": 4, "200 to 250": 4, "250 to 300": 2, "300 to 350": 2, "350 to 400": 2, "over 400": 4}, "percent_of_heat_by_branch": {"1": 23, "2": 28, "3": 17, "4": 2, "5": 1, "6": 2, "7 to 60": 28}, "modes_that_carry_the_most_heat": [{"branch": 3, "at": "q = (1/7, 0, 0)", "equivalent_wavevectors": 2, "frequency_cm-1": 41, "speed_km_per_s": 5.1, "lifetime_ps": 8.7, "percent_of_heat": 3.3}, {"branch": 1, "at": "q = (0, 1/5, 0)", "equivalent_wavevectors": 2, "frequency_cm-1": 28, "speed_km_per_s": 3.1, "lifetime_ps": 19, "percent_of_heat": 3.0}, {"branch": 2, "at": "q = (0, 0, 1/9)", "equivalent_wavevectors": 2, "frequency_cm-1": 23, "speed_km_per_s": 3.3, "lifetime_ps": 22, "percent_of_heat": 3.0}, {"branch": 2, "at": "q = (1/7, 0, 0)", "equivalent_wavevectors": 2, "frequency_cm-1": 25, "speed_km_per_s": 3.0, "lifetime_ps": 20, "percent_of_heat": 2.8}, {"branch": 2, "at": "q = (1/7, 0, 1/9)", "equivalent_wavevectors": 4, "frequency_cm-1": 34, "speed_km_per_s": 3.1, "lifetime_ps": 11, "percent_of_heat": 2.6}, {"branch": 3, "at": "q = (0, 1/5, 0)", "equivalent_wavevectors": 2, "frequency_cm-1": 40, "speed_km_per_s": 4.2, "lifetime_ps": 7.2, "percent_of_heat": 2.2}, {"branch": 2, "at": "q = (0, 1/5, 0)", "equivalent_wavevectors": 2, "frequency_cm-1": 29, "speed_km_per_s": 3.4, "lifetime_ps": 11, "percent_of_heat": 2.1}, {"branch": 2, "at": "q = (0, 1/5, 1/9)", "equivalent_wavevectors": 4, "frequency_cm-1": 33, "speed_km_per_s": 2.8, "lifetime_ps": 9.7, "percent_of_heat": 2.0}], "heat_capacity_weighted_anharmonic_linewidth_percent_of_frequency": 6.5, "cubic_forces_at_classical_thermal_displacements_percent_of_harmonic": 21, "four_phonon_percent_of_heat_carrying_phonons_scattering": 13, "tunnelling_percent_of_conductivity": 29}, "structure": {"cell": {"a": 6.026, "b": 7.54, "c": 5.352}, "sites": [["Co", "4a", 0, 0, 0], ["Te", "4c", 0.0099, 0.25, 0.4867], ["O", "4c", 0.4488, 0.25, 0.6635], ["O", "8d", 0.1837, 0.565, 0.6331]], "relaxed_in": "r²SCAN+U (U = 2.3 eV on Co)", "starting_structure": "a calculated one from the Materials Project"}, "ground_state": {"method": "r²SCAN+U", "program": "dft", "energy_above_hull_meV_per_atom": 41, "magnetic_order": "antiferromagnetic"}, "notes_on_the_results": {"notes": ["The conductivity would be 11% higher without four-phonon scattering, and unchanged in the relaxation-time approximation.", "Our own correction for the longest sound waves, which phono3py's mesh samples poorly, gives 11% of the conductivity.", "Tunnelling isn't calculated again for the mean values without four-phonon scattering, with one isotope of each element and in grains, but is held at 0.56 W/(m K).", "By the fitted force constants, the lowest optical mode at Γ is 84 cm⁻¹, moving the atoms mostly along a, with 47% of its kinetic energy on Te, 42% on Co and 10% on O; and the lowest mode of the waves that double the cell, at q = (0, 1/2, 0), is 63 cm⁻¹, moving the atoms mostly along a, with 65% of its kinetic energy on Te, 20% on Co and 15% on O (11% on O2).", "At 600 K its phonons are strongly damped. Heat then also shifts their frequencies, which is left out, and can change the value by a third or more.", "A separate calculation of its harmonic spectrum, by frozen waves, found no imaginary mode at its own wavevectors."]}, "run_times": {"this_property": ["Drawing of randomly displaced supercells: 3 s on 4 vCPUs (AMD EPYC).", "r²SCAN+U single point, 74 runs (spin-polarised): from 24 s (60 atoms, 4 k-points) to 2.8 min (60 atoms, 2×2×2 k-mesh) on 16 vCPUs (AMD EPYC), summing to 98 min.", "PBEsol+U single point, 4 runs (20 atoms, spin-polarised): from 11 s (24 k-points, light settings) to 25 s (36 k-points) on 4 vCPUs (AMD EPYC), summing to 62 s.", "PBEsol+U single point (20 atoms, 160 k-points, spin-polarised): 16 s on 16 vCPUs (AMD EPYC).", "PBEsol+U search for the lowest filling of the orbitals, 2 runs (20 atoms, 12 k-points, spin-polarised, light settings): 15 to 90 s each on 4 vCPUs (AMD EPYC).", "PBEsol+U relaxation (20 atoms, 36 k-points, spin-polarised, 9 steps): 25 s on 16 vCPUs (AMD EPYC).", "PBEsol+U single point with band energies, 4 runs (20 atoms, 160 k-points, spin-polarised): from 17 s (bands at 25 k-points) to 26 s (bands at 100 k-points) on 16 vCPUs (AMD EPYC), summing to 78 s.", "PBEsol+U DFPT permittivity and Born charges with their ground state (20 atoms, 72 k-points, 288-point k-mesh for the field's response in a reduced basis, spin-polarised): 6.1 min on 16 vCPUs (AMD EPYC).", "phono3py and FourPhonon, phonon Boltzmann transport with three-phonon scattering and randomly sampled four-phonon processes, after a fit of force constants to given forces (20 atoms, 315 three-phonon q-points): 4.1 min on 16 vCPUs (AMD EPYC).", "Together these used 30 vCPU-hours."]}}